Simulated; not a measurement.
{"formula": "Na2PbNiF6", "space_group": "C2/m", "property": "effective masses", "method": {"name": "r²SCAN+U without spin–orbit coupling or phonons, as the bare bands' conductivity masses, averaged over each edge's carriers at 300 K", "program": "The DFT code and BoltzTraP2 26.3.1"}, "notes": ["A carrier's mass is the harmonic mean over directions.", "The distance to the next band is the least at one k-point, among the states within 0.1 eV of the edge.", "Spin–orbit coupling on its heavy atoms can change the masses markedly.", "The moments are held in their order, which a real crystal may have lost at 300 K. Another order, even of nearly the same energy, can halve or double a heavy mass.", "These masses can depend strongly on the U, and with the same U two codes differed by a quarter in one of our tests. Real carriers in such a crystal may hop as small polarons, which are left out.", "The remaining notes are on the crystal's structure and ground state.", "In our tests on five chlorides and bromides, the gap in r²SCAN with a U was up to 1.5 eV too narrow. We have tested no fluoride, whose gap may be several eV too narrow.", "With spin–orbit coupling a gap in r²SCAN+U is usually too narrow, so it needn't be nearer the real one than the gap without.", "r²SCAN+U can choose the wrong magnetic order, or give one to a crystal that really has none."], "caution": "Some of these results are doubtful; see the notes after them.", "values": {"electron_mass_mₑ": 3.3, "electron_masses_by_direction_mₑ": {"at 12° from the normal to the bc plane": 2.1, "along b": 3.0, "at 12° from c": 9.5}, "electron_density_of_states_mass_mₑ": 3.3, "effective_density_of_conduction_states_at_300_K_per_cm3": 1.5e+20, "distance_to_the_next_conduction_band_of_its_spin_eV": 0.19, "hole_mass_mₑ": 3.3, "hole_masses_by_direction_mₑ": {"along b": 2.5, "at 9° from the normal to the bc plane": 3.1, "at 9° from c": 5.7}, "hole_density_of_states_mass_mₑ": 5.3, "effective_density_of_valence_states_at_300_K_per_cm3": 3.1e+20, "distance_to_the_next_valence_band_of_its_spin_eV": 0.11}, "structure": {"cell": {"a": 9.857, "b": 5.971, "c": 5.772, "beta": 122.53}, "sites": [["Na", "4i", 0.2483, 0, 0.702], ["Pb", "2a", 0, 0, 0], ["Ni", "2d", 0, 0.5, 0.5], ["F", "4i", 0.2847, 0, 0.1253], ["F", "8j", 0.0861, 0.2651, 0.3672]], "relaxed_in": "r²SCAN+U (U = 2.4 eV on Ni)", "starting_structure": "a calculated one from the Alexandria database"}, "ground_state": {"method": "r²SCAN+U", "program": "dft", "energy_above_hull_meV_per_atom": 79, "magnetic_order": "antiferromagnetic"}, "notes_on_the_results": {"notes": ["The magnetic cell is twice as large as the crystal's primitive cell. That folds the bands, so the next band can be the same one, brought from another wavevector."], "on_the_method": {"known_error": "We have no test on magnets or on bands as narrow as its electrons' and holes', whose masses depend strongly on the functional and the U, and whose real carriers often hop as small polarons."}}, "run_times": {"this_property": ["r²SCAN+U single point with band energies, 6 runs (20 atoms, 147 k-points, spin-polarised): from 10 s (bands at 41 k-points) to 1.8 min (bands at 320 k-points) on 16 vCPUs, summing to 5.3 min.", "BoltzTraP2, band interpolation and Boltzmann transport (20 atoms, 10 bands, 616 irreducible k-points): 22 s on 4 vCPUs (AMD EPYC).", "Together these used 87 vCPU-minutes."]}}